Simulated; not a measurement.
{"formula": "TiAl2", "space_group": "I4_1/amd", "property": "vacancy", "of": {"defect": "Ti vacancy", "charge": 0}, "method": {"name": "r²SCAN supercell, relaxed in a fixed cell", "program": "dft", "known_error": "In 25 pure metals the vacancy's energy was 0.3 eV from the measured one on average and up to 1.1 eV off; no alloy or metallic compound was checked, and of magnetic compounds only two oxides, whose O vacancies were 0.3 and 0.9 eV too high."}, "notes": ["It is in a supercell of 108 atoms that repeats every 11.8 Å.", "In the compound the chemical potential of Ti is at most its element's, and wherever it is lower, the vacancy costs less by as much."], "values": {"formation_energy_with_its_atom_put_in_its_element_eV": 2.24, "the_same_with_no_atom_moved_eV": 2.39, "element_as": "ω-Ti (space group P6/mmm, lower in r²SCAN than its usual form)", "change_of_net_moment_muB": 0.0}, "structure": {"origin_choice": 2, "cell": {"a": 3.95, "c": 24.167}, "sites": [["Ti", "8e", 0, 0.25, 0.2971], ["Al", "8e", 0, 0.25, 0.125], ["Al", "8e", 0, 0.25, 0.7887]], "relaxed_in": "r²SCAN", "starting_structure": "a calculated one from the Materials Project"}, "ground_state": {"method": "r²SCAN", "program": "dft", "energy_above_hull_meV_per_atom": 0, "magnetic_order": "none"}, "notes_on_the_results": {"notes": ["Relaxing moves the nearest atoms: 10 Al by 0.04 Å inwards on average; 2 Ti by 0.02 Å outwards.", "A learned potential (PET-OMat) gave DFT its first guess, and found no other low minimum by pushing the atoms around this vacancy."]}, "run_times": {"this_property": ["The learned potential PET-OMat, relaxations of a supercell with a vacancy (107 atoms, 1 defect position): 41 s on 16 vCPUs (AMD EPYC).", "r²SCAN relaxation in a fixed cell, 2 runs (16 k-points, 4 steps): 59 s (107 atoms) and 63 s (108 atoms) on 16 vCPUs (Intel Xeon).", "r²SCAN single point, 4 runs (107 atoms): from 43 s (16 k-points) to 2.6 min (5×5×5 k-mesh) on 16 vCPUs (Intel Xeon), summing to 7.2 min.", "r²SCAN single point, 2 runs (12 atoms): 5 s (144 k-points) and 20 s (1,125 k-points) on 4 vCPUs.", "Together these used 2.7 vCPU-hours.", "Its runs, timed or not, include those on the perfect crystal, but not any shared ones behind its element's energy."]}}